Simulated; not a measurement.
{"formula": "KZnAlF6", "space_group": "Pnma", "property": "orbital make-up of the electronic states", "method": {"name": "r²SCAN, with Löwdin's projections of the states", "program": "our DFT code", "known_error": "In our tests on 61 crystals, our DFT code and VASP agreed within 0.05 eV on a centre and 1 point on a share nine times in ten, but another choice of orbitals often changes a share by 10 to 60% of itself, and typically moves a centre by 0.1 eV, or by 0.3 for an early metal's d and 0.7 for a metal's p."}, "notes": ["Our DFT code projects the states on free atoms' orbitals, made orthogonal by Löwdin's method, and our own script averages over energy, so counts and shares are approximate.", "A shell's centre is the mean energy of the middle 80% of its filled states, over all its element's atoms, and its marks are the means around their 10% and 90% points. Its count includes its share of the bonds, so a formally empty shell has one too.", "What a shell has below the lowest energy that is counted, as in the 2s bands of N, O and F, is left out, so its count can be short.", "In our tests against measurement (in arXiv:1505.05245 and arXiv:2007.11150), r²SCAN put the d states of Zn and Cd 1.6 to 3.2 eV too high.", "Energies are from the valence-band top, and states are counted down to −12 eV, or −17 for K 3p and Zn 3d. A shell may have gaps between its marks, so its centre is a mean and needn't be a level. Weight in a distant band can pull a mark far out, and the centre too.", "The shares of the highest filled and the lowest empty state are means over any states that are degenerate with them. Those within 0.3 eV can differ, since a flatter band nearby can outweigh that state.", "The remaining notes are on the crystal's structure and ground state.", "The gap of a halide in r²SCAN is typically 25 to 35% too narrow, by our tests."], "caution": "Some of these results are doubtful; see the notes after them.", "structure": {"cell": {"a": 6.815, "b": 7.013, "c": 9.671}, "sites": [["K", "4c", 0.0106, 0.25, 0.3814], ["Zn", "4c", 0.1921, 0.25, 0.7299], ["Al", "4a", 0, 0, 0], ["F", "4c", 0.0646, 0.25, 0.0181], ["F", "4c", 0.425, 0.25, 0.844], ["F", "8d", 0.1103, 0.5036, 0.8315], ["F", "8d", 0.2337, 0.5591, 0.075]], "relaxed_in": "r²SCAN", "starting_structure": "a calculated one from the Open Quantum Materials Database"}, "values": {"filled_shells": {"K 3p": {"electrons_per_atom": 6.0, "centre_eV": -10.43, "lower_mark_eV": -10.5, "upper_mark_eV": -10.4}, "Zn 3d": {"electrons_per_atom": 10.0, "centre_eV": -2.83, "lower_mark_eV": -4.5, "upper_mark_eV": -0.8}, "Al 3p": {"electrons_per_atom": 0.5, "centre_eV": -4.39, "lower_mark_eV": -6.0, "upper_mark_eV": -2.4}, "F 2p": {"electrons_per_atom": 5.7, "centre_eV": -2.81, "lower_mark_eV": -5.0, "upper_mark_eV": -1.2}}, "shares_within_0.3_eV_of_the_valence_band_top_percent": {"F 2p": 56, "Zn 3d": 41, "the rest": 2}, "shares_within_0.3_eV_of_the_conduction_band_bottom_percent": {"F 2p": 5, "Al 3p": 1, "the rest": 94}, "shares_of_the_highest_filled_state_percent": {"F 2p": 57, "Zn 3d": 41, "the rest": 2}, "shares_of_the_lowest_empty_state_percent": {"F 2p": 4, "the rest": 96}}, "ground_state": {"method": "r²SCAN", "program": "our DFT code", "energy_above_hull_meV_per_atom": 0, "magnetic_order": "none"}, "notes_on_the_results": {"notes": ["The highest energy at which K 3p holds most of the states is −10.38 eV, and the next band begins 3.70 eV above that.", "The rest of the states lies in shells that aren't named, such as most elements' outer s, or in no orbital, as between the atoms. At the conduction-band bottom it is so large that the named shells are a poor description. Most metals' empty p shells aren't projected on, so their neighbours' counts and shares take in part of that weight.", "The remaining notes are on the crystal's structure and ground state.", "The crystal's relaxation began in space group P2_1/c with 36 atoms in the primitive cell, and ended within 0.03 Å of the higher symmetry of space group Pnma."]}, "run_times": {"this_property": ["Our DFT code, r²SCAN single point with density of states (36 atoms, 48 k-points, 384-point k-mesh for the density of states): 83 s on 16 vCPUs (Intel Xeon)."]}}